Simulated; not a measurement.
{"formula": "C18H12Dy2O14", "space_group": "P-1", "property": "electric field gradients and quadrupole couplings", "method": {"name": "r²SCAN+rVV10", "program": "our DFT code", "known_error": "In our tests on 74 crystals, 83 quadrupole couplings of various elements lay typically 10% from the measured ones, and within 25% four times in five, though small ones can be far off."}, "notes": ["The gradients are for atoms at rest. Vzz is the tensor's principal value of largest size. A coupling is the size of eQVzz/h, for the isotope's tabulated quadrupole moment Q (Stone, IAEA, INDC(NDS)-0833, 2021). A site's number counts its element's sites in the structure's order.", "Our tests had no ²H. Where water or a CH₃, NH₃ or NH₄ group turns, a measured coupling is an average, and can be far smaller.", "Any hyperfine field from the 4f moments of Dy is left out.", "The remaining notes are on the crystal's structure and ground state.", "Dy is calculated as trivalent, with its 4f electrons held in the core, so their moment and levels are left out. Its PAW file is pslibrary's, regenerated with an added f projector that was set by agreement with VASP.", "The gap in r²SCAN+rVV10 is usually too narrow, but the 4f levels that are left out, above all Pr's and Tb's, can really lie inside a wide gap, and make the real one narrower still."], "caution": "Some of these results are doubtful; see the notes after them.", "structure": {"cell": {"a": 7.028, "b": 7.487, "c": 10.1, "alpha": 75.06, "beta": 72.07, "gamma": 87.9}, "sites": [["Dy", "2i", 0.1862, 0.2844, 0.487], ["H", "2i", 0.2243, 0.4154, 0.1509], ["H", "2i", 0.1895, 0.8028, 0.0857], ["H", "2i", 0.3384, 0.3924, 0.8994], ["H", "2i", 0.2774, 0.6619, 0.3271], ["H", "2i", 0.4387, 0.8069, 0.8494], ["H", "2i", 0.4922, 0.5869, 0.3286], ["C", "2i", 0.0651, 0.4893, 0.8575], ["C", "2i", 0.126, 0.4508, 0.0851], ["C", "2i", 0.1296, 0.464, 0.7095], ["C", "2i", 0.1905, 0.4395, 0.9436], ["C", "2i", 0.2124, 0.9886, 0.2761], ["C", "2i", 0.3264, 0.8879, 0.0478], ["C", "2i", 0.3602, 0.9971, 0.1322], ["C", "2i", 0.419, 0.9286, 0.5569], ["C", "2i", 0.4655, 0.89, 0.916], ["O", "2i", 0.0354, 0.5326, 0.6205], ["O", "2i", 0.1142, 0.8358, 0.3437], ["O", "2i", 0.1961, 0.1278, 0.3246], ["O", "2i", 0.25, 0.9878, 0.6053], ["O", "2i", 0.2719, 0.3587, 0.675], ["O", "2i", 0.3578, 0.5517, 0.3309], ["O", "2i", 0.4722, 0.7655, 0.5908]], "relaxed_in": "r²SCAN+rVV10", "starting_structure": "a measured one from the Crystallography Open Database"}, "values": {"sites": {"Dy": {"Vzz_1e21_V_per_m2": null}, "H1": {"Vzz_1e21_V_per_m2": 2.87, "asymmetry": 0.07, "isotope": "2H", "quadrupole_coupling_size_MHz": 0.198, "highest_NQR_line_MHz": 0.152}, "H2": {"Vzz_1e21_V_per_m2": 2.89, "asymmetry": 0.05, "isotope": "2H", "quadrupole_coupling_size_MHz": 0.2, "highest_NQR_line_MHz": 0.152}, "H3": {"Vzz_1e21_V_per_m2": 2.85, "asymmetry": 0.06, "isotope": "2H", "quadrupole_coupling_size_MHz": 0.197, "highest_NQR_line_MHz": 0.151}, "H4": {"Vzz_1e21_V_per_m2": 3.32, "asymmetry": 0.14, "isotope": "2H", "quadrupole_coupling_size_MHz": 0.229, "highest_NQR_line_MHz": 0.18}, "H5": {"Vzz_1e21_V_per_m2": 2.8, "asymmetry": 0.05, "isotope": "2H", "quadrupole_coupling_size_MHz": 0.193, "highest_NQR_line_MHz": 0.148}, "H6": {"Vzz_1e21_V_per_m2": 3.35, "asymmetry": 0.12, "isotope": "2H", "quadrupole_coupling_size_MHz": 0.232, "highest_NQR_line_MHz": 0.18}, "C1": {"Vzz_1e21_V_per_m2": 2.46, "asymmetry": 0.61}, "C2": {"Vzz_1e21_V_per_m2": 3.44, "asymmetry": 0.15}, "C3": {"Vzz_1e21_V_per_m2": 3.97, "asymmetry": 0.49}, "C4": {"Vzz_1e21_V_per_m2": 3.34, "asymmetry": 0.11}, "C5": {"Vzz_1e21_V_per_m2": 3.85, "asymmetry": 0.5}, "C6": {"Vzz_1e21_V_per_m2": 3.27, "asymmetry": 0.1}, "C7": {"Vzz_1e21_V_per_m2": 2.55, "asymmetry": 0.5}, "C8": {"Vzz_1e21_V_per_m2": 3.76, "asymmetry": 0.24}, "C9": {"Vzz_1e21_V_per_m2": 3.31, "asymmetry": 0.1}, "O1": {"Vzz_1e21_V_per_m2": -11.5, "asymmetry": 0.86, "Vzz_axis": "at 88° to its shortest bond (to C)", "isotope": "17O", "quadrupole_coupling_size_MHz": 7.13, "highest_NQR_line_MHz": 1.93}, "O2": {"Vzz_1e21_V_per_m2": -12.3, "asymmetry": 0.76, "Vzz_axis": "at 89° to its shortest bond (to C)", "isotope": "17O", "quadrupole_coupling_size_MHz": 7.61, "highest_NQR_line_MHz": 2.09}, "O3": {"Vzz_1e21_V_per_m2": -13.2, "asymmetry": 0.58, "Vzz_axis": "at 89° to its shortest bond (to C)", "isotope": "17O", "quadrupole_coupling_size_MHz": 8.19, "highest_NQR_line_MHz": 2.32}, "O4": {"Vzz_1e21_V_per_m2": -12.6, "asymmetry": 0.42, "Vzz_axis": "at 85° to its shortest bond (to C)", "isotope": "17O", "quadrupole_coupling_size_MHz": 7.78, "highest_NQR_line_MHz": 2.26}, "O5": {"Vzz_1e21_V_per_m2": -12.2, "asymmetry": 0.63, "Vzz_axis": "at 87° to its shortest bond (to C)", "isotope": "17O", "quadrupole_coupling_size_MHz": 7.54, "highest_NQR_line_MHz": 2.12}, "O6": {"Vzz_1e21_V_per_m2": -12.5, "asymmetry": 0.81, "Vzz_axis": "at 87° to the line to its nearest atom, an H", "isotope": "17O", "quadrupole_coupling_size_MHz": 7.73, "highest_NQR_line_MHz": 2.11}, "O7": {"Vzz_1e21_V_per_m2": -12.1, "asymmetry": 0.52, "Vzz_axis": "at 85° to its shortest bond (to C)", "isotope": "17O", "quadrupole_coupling_size_MHz": 7.49, "highest_NQR_line_MHz": 2.15}}}, "ground_state": {"method": "r²SCAN+rVV10", "program": "our DFT code", "energy_above_hull_meV_per_atom": 135, "magnetic_order_without_4f_moments": "none"}, "notes_on_the_results": {"notes": ["In 10²¹ V/m², Vzz comes out as −6.36 (asymmetry 0.60) at Dy. That isn't given as a value, since the 4f electrons are frozen as a round shell, which leaves out their own gradient.", "By Löwdin's projections, O3's p orbital along the axis of Vzz holds 1.82 electrons, and the two across it 1.50 each on average; O4's p orbital along the axis of Vzz holds 1.80 electrons, and the two across it 1.50 each on average; O6's p orbital along the axis of Vzz holds 1.91 electrons, and the two across it 1.57 each on average. These counts move charge from anions to cations, so they compare only between sites with like neighbours, and to about 0.03 electron. In our tests such counts followed large changes of a gradient, but not always those of about 10%.", "Where the asymmetry is near 1, Vzz's sign and axis say little."]}, "run_times": {"this_property": ["Our DFT code, r²SCAN+rVV10 single point with electric field gradients (46 atoms, 84 k-points): 33 s on 16 vCPUs (AMD EPYC).", "Our DFT code, r²SCAN+rVV10 single point (46 atoms, 84 k-points): 56 s on 16 vCPUs (AMD EPYC).", "Together these used 24 vCPU-minutes."]}}